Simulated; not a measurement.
{"formula": "Ti4Ta2Nb", "space_group": "P-1", "property": "electric field gradients and quadrupole couplings", "method": {"name": "r²SCAN", "program": "dft", "known_error": "In our tests on 74 crystals, none a known magnet or with a U, 83 quadrupole couplings lay typically 10% from the measured ones, but small ones can be far off, and in four salts with nearly degenerate d orbitals Fe's Mössbauer splittings were mostly 1.6 to 3 times too large."}, "notes": ["The gradients are for atoms at rest. Vzz is the tensor's principal value of largest size. A coupling is the size of eQVzz/h, for the isotope's tabulated quadrupole moment Q (Stone, IAEA, INDC(NDS)-0833, 2021). A site's number counts its element's sites in the structure's order.", "Spin–orbit coupling is left out, which can move the gradients at and beside Ta. In our tests it moved some heavy elements' by next to nothing, and Bi's in Bi₂Se₃ by over half.", "The gradients are those of the magnetic state, whose order, uneven filling of the orbitals or slight distortion can give a site a gradient or an asymmetry that the structure's symmetry forbids. Where it makes a site's atoms differ, the largest is given. An NQR line leaves out the hyperfine field of that order, which would split it."], "caution": "Some of these results are doubtful; see the notes after them.", "values": {"sites": {"Ti1": {"Vzz_1e21_V_per_m2": -1.05, "asymmetry": 0.97, "isotope": "49Ti", "quadrupole_coupling_size_MHz": 6.25, "highest_NQR_line_MHz": 1.2}, "Ti2": {"Vzz_1e21_V_per_m2": -1.61, "asymmetry": 0.39, "isotope": "49Ti", "quadrupole_coupling_size_MHz": 9.64, "highest_NQR_line_MHz": 2.03}, "Ta": {"Vzz_1e21_V_per_m2": 7.87, "asymmetry": 0.76, "isotope": "181Ta", "quadrupole_coupling_size_MHz": 604, "highest_NQR_line_MHz": 121}, "Nb": {"Vzz_1e21_V_per_m2": 3.49, "asymmetry": 0.38, "Vzz_axis": "at 28° to its shortest bond (to Ti)", "isotope": "93Nb", "quadrupole_coupling_size_MHz": 27.0, "highest_NQR_line_MHz": 4.44}}}, "structure": {"cell": {"a": 2.814, "b": 7.168, "c": 7.174, "alpha": 118.14, "beta": 95.84, "gamma": 99.22}, "sites": [["Ti", "2i", 0.208, 0.721, 0.1478], ["Ti", "2i", 0.4599, 0.5707, 0.7201], ["Ta", "2i", 0.1313, 0.8589, 0.577], ["Nb", "1a", 0, 0, 0]], "relaxed_in": "r²SCAN", "starting_structure": "a calculated one from the Alexandria database"}, "ground_state": {"method": "r²SCAN", "program": "dft", "energy_above_hull_meV_per_atom": 69, "magnetic_order": "antiferromagnetic"}, "notes_on_the_results": {"notes": ["By Löwdin's projections, Nb's d orbitals hold 4.60 electrons, and dxy + dx²−y² − (dxz + dyz)/2 − dz² is −0.02, with z along the axis of Vzz. These counts move charge from anions to cations, so they compare only between sites with like neighbours, and to about 0.03 electron. A positive imbalance makes Vzz more positive, but uneven p orbitals, which aren't counted, often outweigh it.", "At Ti1, Ti2 and Ta, a coarser mesh of k-points may change the gradient by up to a quarter, or by 0.04 × 10²¹ V/m² where it is small.", "Where the asymmetry is near 1, Vzz's sign and axis say little.", "The remaining notes are on the crystal's structure and ground state.", "DFT often gives a metal weak moments that the real one lacks, so this one's may not be real."]}, "run_times": {"this_property": ["r²SCAN single point with electric field gradients, 2 runs (14 atoms, spin-polarised): 77 s (360 k-points) and 2.6 min (798 k-points) on 16 vCPUs (AMD EPYC).", "r²SCAN single point (14 atoms, 420 k-points, spin-polarised): 1.7 min on 16 vCPUs (AMD EPYC).", "Together these used 90 vCPU-minutes."]}}